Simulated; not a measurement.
{"formula": "ScPdSn2", "space_group": "I4/mmm", "property": "plasma frequency and Fermi velocity", "method": {"name": "r²SCAN", "program": "The DFT code and BoltzTraP2 26.3.1", "known_error": "In our tests on 28 metals, its plasma frequencies missed the measured ones by 13% in the median and were mostly too high, most of all in the magnets Fe and FeSn, at 1.7 and 2.6 times the measured."}, "notes": ["BoltzTraP2 interpolated the bands from 1885 irreducible k-points. The sums over the Fermi surface are at 300 K, without spin–orbit coupling. The plasma frequency is Drude's, unscreened. All electrons are taken to have one mean free path λ, which isn't calculated. Correlations that make electrons heavier are left out.", "The remaining notes are on the crystal's structure and ground state.", "r²SCAN puts grey tin, the reference for Sn, about 0.1 eV per atom too far below white tin, the metal (against the real difference in Mehl et al., arXiv:2010.07168). So a metal's formation energy can be about 0.1 eV too high for each Sn atom, as our fit to measured intermetallics also finds, with a wide scatter. That changes its energy above the hull only where elemental Sn is a competing phase."], "structure": {"cell": {"a": 4.506, "c": 16.38}, "sites": [["Sc", "4e", 0, 0, 0.1299], ["Pd", "4d", 0, 0.5, 0.25], ["Sn", "4c", 0, 0.5, 0], ["Sn", "4e", 0, 0, 0.3448]], "relaxed_in": "r²SCAN", "starting_structure": "a calculated one from the Alexandria database"}, "values": {"plasma_frequency_eV": 4.9, "rms_fermi_velocity_1e5_m_per_s": 6.17, "resistivity_times_mean_free_path_1e-16_ohm_m2": 13.5, "lowest_plasma_frequency_eV": 4.2, "highest_plasma_frequency_eV": 5.22, "resistivity_times_mean_free_path_along_best_axis_1e-16_ohm_m2": 12.2, "resistivity_times_mean_free_path_along_worst_axis_1e-16_ohm_m2": 17.1}, "ground_state": {"method": "r²SCAN", "program": "dft", "energy_above_hull_meV_per_atom": 91, "magnetic_order": "none"}, "notes_on_the_results": {"notes": ["The plasma frequency is 5.22 eV in the ab plane and 4.20 along c, with a root mean square of 4.90. On their own k-mesh, these sums have 0.50 states per eV and atom at the Fermi level.", "The resistivity times λ is 12.2 × 10⁻¹⁶ Ω m² in the ab plane and 17.1 along c, with a harmonic mean of 13.5."]}, "run_times": {"this_property": ["r²SCAN single point with band energies (8 atoms, 288 k-points, bands at 48 k-points): 9 s on 4 vCPUs (AMD EPYC).", "r²SCAN single point with band energies, 8 runs (8 atoms, 288 k-points): from 8 s (bands at 157 k-points) to 32 s (bands at 1,885 k-points) on 16 vCPUs (AMD EPYC), summing to 1.9 min.", "BoltzTraP2, band interpolation and Boltzmann transport, 5 runs (8 atoms, 4 bands): from 3 s (48 irreducible k-points) to 27 s (1,885 irreducible k-points) on 4 vCPUs (AMD EPYC), summing to 50 s.", "Together these used 35 vCPU-minutes."]}}